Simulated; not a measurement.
{"film": "WSi2", "face": "tetragonal WSi₂(112)", "precursor": "W(CO)6", "co_reactants": ["SiCl4", "H2"], "about": "A calculated cycle of thermal atomic layer deposition (ALD), in growth on one face of the film itself, so it says nothing of nucleation on another material. Its values are calculated, and use a measurement only where they say so. The precursor and the process may never have been tried, and volatility wasn't calculated. * marks an adsorbed species, (g) a gas and (s) a solid. Formulas show which atoms are joined, and no multiple bonds.", "caveat": "In rev-vdW-DF2's tests of this slab with Cl, CO and an adatom, a finer k-mesh than the energies' moved an energy of adsorption by up to 0.005 eV (0.3%), a wider cell (where the site was the same) by 0.04 eV (2.4%), and more held layers by 0.09 eV (5.5%), where the percentages are of those energies' mean size. Its outer atoms shift off their symmetric places, in patterns that lie within 0.02 eV a cell of one another. The film is taken to be this form of the crystal, though it may grow in another, or be amorphous.", "series": ["Thermal ALD on tetragonal WSi₂(112) with SiCl4 and then H2, in which the metal's precursor changes", "Thermal ALD on tetragonal WSi₂(112) from W(CO)6, in which the co-reactant changes", "Thermal ALD from W(CO)6 and SiCl4 and then H2, in which the film or its face changes"], "conditions": "W(CO)6 at 10 Pa for 2 s, then SiCl4 at 100 Pa for 10 s, then H2 at 100 Pa for 10 s, each followed by 5 s in vacuum.", "method": {"slab": "The slab was cut from the crystal at rev-vdW-DF2's lattice (a = 3.226, c = 7.858 Å), and is 8.4 Å thick, with its lowest 57% of atoms held and Si outermost. In rev-vdW-DF2 it had the lowest surface energy of 19 endings of 9 low-index faces that aren't polar, each in its smallest cell, at chemical potentials midway between those of the film's equilibria with its two neighbouring solids.", "dft": "Plane-wave PAW DFT in our DFT code. Each adsorbed fragment and each step was calculated alone on a slab about 11 to 14 Å wide. Learned potentials proposed poses and paths, and rev-vdW-DF2 gave the structures and the adsorbates' harmonic vibrations. r²SCAN+rVV10, optB88-vdW and RPBE are single points on those. optB88-vdW is close kin to rev-vdW-DF2, so their agreement shows little. RPBE has no dispersion, and can leave a molecule unbound on those structures, which acts as a false barrier to its landing, so its kinetics means little for bulky precursors.", "network": "The steps were listed by rule: the loss of each ligand, the scissions of small fragments, chosen transfers of H and of ligands, and the ways to volatile products. A step outside that list may be faster. A metal complex or silane that any of our cycles doses is taken only in the pose in which it lands, even where a step makes it on the face. Some have a form that is lower by 0.2 to about 2 eV, so such a step can be far too slow. No step here joins C* to C2*, which can matter. ", "rates": "Harmonic transition-state theory, on the adsorbates' own modes less a saddle's lowest, with those under 50 cm⁻¹ raised to that, and ideal gases with their full entropy. There's no tunnelling, and equivalent paths count once. Diffusion and a molecule's landing in its adsorbed state are assumed to have no barrier. An atom joins or leaves a solid, with no barrier, as a bare adatom. On a flat face a lone one usually lies well above the solid, so the last ligand may leave more easily at a real step or island. A metal atom can also do so with one of the face's O, as at a kink, and in a further run with one halogen. Either can give etching, which may or may not be real. Where DFT's layers of a compound film's own elements, or of Al or Zn, gather into islands, atoms also pass straight between those and the solids, which can speed etching as well as growth, though a step's values are a lone adatom's. Other atoms first have to leave theirs.", "simulation": "Our own mean-field rate equations, with 15 sites a nm² and nothing fitted to measurements, ran from the clean face for up to 100 cycles. Residues can go on building up for thousands, so even a growth that isn't marked as still changing may later fall, or stop. By-products never return, one with a metal, Si or B but no C or H leaves no faster than its vapour pressure in that functional allows (where it isn't also a reactant, and the calculated solids and 100 Pa of O2 can make it up; RPBE's is often many powers of ten above the others', and can give false etching), and the face keeps its structure. In a cycle, residues stay on top and block the face, and a solid that their chemical potentials favour is only noted. The precursor was also run by itself, on the steps that all its cycles on this face share, and once more with its metal's carbides, nitrides, oxides and phosphides free to grow and one atomic layer of the film within reach. Any carbon of its own can also become graphite, with no barrier, in a third such run, and in no other. In those three its own O, and its N except on a nitride, are crowded as its other fragments are. No other solid has a surface of its own, so the model can miss the growth of an oxide that ends a real window. The cycles ended sooner only where they repeated exactly, or were very slow to integrate. Any others are marked as still changing if their deposit varied by over 5% plus 0.005 atoms a nm² in the last 30, unless they swing. A swing's mean can depend on the time steps. The metal and each calculated compound of the film's two elements can grow, with no barrier to nucleation or to mixing, though a bare metal atom reaches a compound only through its pure solid, and one atomic layer of the earlier film can react in each cycle, or in the whole of a reactant's run by itself. Many windows rest on that depth. Si or B that nothing takes up stays adsorbed, so its dose limits itself by assumption. Bare foreign adatoms that are under 1e-20 a site name no solid, unless the face also holds islands of them, or bare carbon chains.", "crowding": "A fragment's binding weakens as in DFT's layers of it, or of one with the same two or more atoms other than H, and steeply beyond the densest, which a small cell can make too sharp for a large ligand. Any other, and NH3, is raised by the layer's spreading pressure times its van der Waals footprint, and if it's volatile by at most its binding. Any attraction in DFT's layers is left out, unless single atoms gather into islands. A gas with a calculated vapour pressure counts as volatile above 1e-4 Pa, a sharp switch that can itself start or stop the growth. Only this cycle's own layers lend their curves, so another cycle on this face may crowd the same fragment differently. A molecule that may lie on top of the layer takes almost no room, so one that evaporates slowly can pile up past a layer. A metal complex's saddle is raised as its reactants are, and any other by the mean of its two sides. There are no hydrogen bonds between unlike species, so NH3 and H2O are hindered too much. In 5678 of our rev-vdW-DF2 calculations of a fragment or a saddle in a layer of another, made after this rule was chosen, the mean rise was 0.52 eV, and 0.80 eV by this rule, whose mean error was 0.50 eV (77% of the rises' mean size). 40% of those layers were of O, CO, Cl or F, and 75% on pure metals. A full layer can jam, since a step's products need their whole size in it, which can give a false lack of growth. Growth can be very sensitive to those sizes: making one residue 7% smaller cut one cycle's a hundredfold, and giving fragments that differ only in H their own sizes, in place of one, moved some onsets by over 200 K, in several functionals alike. The model also assumes that H crowds only H, that bare metal atoms crowd only each other, that a co-reactant's own O, N, halogen, Si, B, Al or Zn species crowd only each other (but for O beside a halide or oxide precursor), and that all the rest crowd each other. In DFT's layers those groups do crowd each other. The assumption stands in for a real layer's defects and for reactions on top of it, so the groups' amounts can add up to more than a real face holds. One further run has a single group."}, "checks_against_measurements": ["This model missed our pass mark against published processes (70% of each outcome right, and temperatures within 50 K, better than guessing their median and 75% in order). So did an earlier version, whose cases guided its changes. It ran at its own doses, on flat faces, and is fitted to no case, but wasn't built blind to any. Growth counted, self-limited or not, at any temperature that the paper tried, unless one foreign solid stayed favoured. The figures are rev-vdW-DF2's. Its new cases are too few for a pass. Of 6 processes that grew the metal, it grew it in 3, but all of those are just old cases with one more dose. In 6 that grew an oxide or a nitride, it grew no metal, but nothing else either. For 7 precursors, its temperatures of decomposition were a mean 219 K from the published ones (42% of the absolute temperature; +162 K with its sign), or 120 K (23%; +40 K) if their carbon can become graphite, against 85 K for guessing their median. Many of the published ones are only upper bounds, and one is disputed. On the old cases, which are no test of the changes, it grew the metal in 19 of the 24 that did (RPBE in 4, and rev-vdW-DF2 in 2 if every adsorbate crowds every other), and wrongly in 3 of the 11 that didn't. It was off by 78 K (16%; +58 K) in 18 lowest reported temperatures of growth, against 47 K for guessing, and by 267 K (50%; +255 K) in 8 of decomposition, or 126 K (24%; +37 K) with graphite, against 86 K. Temperatures outside 50 to 650 °C count as those ends, and without graphite 9 of the 15 precursors didn't decompose below 650 °C. Most of the processes that grew the metal burn the ligands of Ru, Rh or Ir, and none confirms the model's growth from a chloride, or of a silicide or an aluminide.", "Against the tabulated enthalpies of 26 whole reactions of 12 precursors (halides, carbonyls and RuO₄), for each molecule of precursor, the mean absolute error was 1.57 eV (47% of the mean size) in rev-vdW-DF2, 1.59 (47%) in r²SCAN+rVV10, 1.94 (57%) in optB88-vdW and 1.76 (52%) in RPBE. Every one was too far uphill in every method, so the methods' spread doesn't show this error. VASP repeated three of them in all but RPBE, and was a further 0.05 to 0.36 eV uphill (2% to 13% of the error). In rev-vdW-DF2, 93 differences between them of over 0.3 eV (5.1 on average) were 15% off, and 95% had the right sign. So rev-vdW-DF2 missed our pass mark (0.5 eV and 15%). For 3 that burn two precursors' ligands, the mean absolute error was 5.53 eV (8.9% of the mean size) in rev-vdW-DF2, 4.46 (7.1%) in r²SCAN+rVV10, 5.67 (9.1%) in optB88-vdW and 4.88 (7.8%) in RPBE. So rev-vdW-DF2 missed our pass mark (the same).", "Against 15 barriers of small molecules on Ru, Rh, Ir and NiAl, derived from measurements (three are those of functionals that match molecular beams, one of them RPBE), the mean absolute error was 0.41 eV (46% of the mean size) in rev-vdW-DF2, 0.50 (55%) in r²SCAN+rVV10, 0.35 (39%) in optB88-vdW and 0.16 (18%) in RPBE. On average rev-vdW-DF2 put the 7 from the gas 0.56 eV (77%) too low, the 5 splittings on the surface 0.29 eV (31%) too low and the 3 recombinations 0.28 eV (22%) too high. In rev-vdW-DF2, 29 differences between them of over 0.2 eV (0.87 on average) were 58% off, and 86% had the right sign. So rev-vdW-DF2 missed our pass mark (0.2 eV and 25%, with differences under 50% off and 85% right in sign). RPBE met it. Trends between faces are barely tested. No measured case had a halogen, a precursor or a large ligand, or was on Mo or a silicide.", "Against 9 binding energies of H, O and small molecules on Ru, Rh and Ir, derived from measurements, the mean absolute error was 0.33 eV (29% of the mean size) in rev-vdW-DF2, 0.49 (43%) in r²SCAN+rVV10, 0.33 (29%) in optB88-vdW and 0.29 (25%) in RPBE. In rev-vdW-DF2, all of them were too strong. RPBE's error is mostly that of NH₃ and two alkanes, which it binds too weakly or not at all. In rev-vdW-DF2, 7 differences between them of over 0.2 eV (0.61 on average) were 25% off, and 100% had the right sign. So rev-vdW-DF2 missed our pass mark (0.2 eV and 25%, with differences under 50% off and 85% right in sign). Trends between faces are barely tested. No measured case had a halogen, a precursor or a large ligand, or was on Mo or a compound."], "this_network": {"fragments": 61, "steps": {"with a saddle": 83, "with no saddle on their lowest proposed path": 3, "dropped, since a fragment of theirs falls apart by itself": 2}, "layers": 16}, "how_steps_are_given": "Each functional's list is the reaction energy and the barrier (electronic, in eV), and log10 of the rate constant per second at 200, 300 and 400 °C. All are for the bare face, and count from reactants that lie apart, so crowding changes them. A rate is the constant times each reactant's coverage, and a landing's is for one site at its dose's pressure. The bonds and the prefactor are rev-vdW-DF2's, and the prefactor goes with the electronic barrier at 300 °C. The lists of fastest steps rank only scissions, chosen transfers and desorption, and not additions or most other reverse steps, which may be faster.", "cycle": {"simulation": "rev-vdW-DF2's at 250 °C", "outcome": "self-limited growth, off the film's composition, with solid WC favoured", "its last cycle's balance for each W atom, to two figures, without traces but with side reactions, which an endless supply of gas can make huge": "W(CO)6(g) → W(s) + 6 CO(g)", "route": "One closed route along that cycle's net flows, for one unit of W. Others run beside it, so its net reaction needn't be the balance. On balance this route takes up no SiCl4 and H2.", "net": {"reaction": "W(CO)6(g) → W(s) + 6 CO(g)", "electronic energy, and free energy at 200, 300 and 400 °C with each gas at 1 bar, in eV": {"rev-vdW-DF2": [4.96, 1.2, 0.48, -0.22], "r²SCAN+rVV10": [5.09, 1.32, 0.61, -0.1], "optB88-vdW": [4.96, 1.2, 0.48, -0.22], "RPBE": [4.41, 0.64, -0.07, -0.78]}, "agreement": "The functionals disagree on the sign at 300 °C, where they differ by up to 0.68 eV, or 166% of its mean size.", "by_other_methods": {"about": "Enthalpy at 298 K, partly from measurement. The gases and the solid's free atoms are in each method, in Gaussians, with rev-vdW-DF2's vibrations. The atoms condense by their elements' measured enthalpies of sublimation (CRC Handbook, 2000), and a compound forms from its elements in rev-vdW-DF2. It has no spin–orbit coupling, whose lowering of a heavy atom would put deposition further downhill. No rate or simulation uses it. Against the tabulated enthalpies of 12 reductions of gaseous halides and oxides by H₂, the mean absolute error was 0.46 eV (20% of the mean size) in ωB97M-V, 0.55 (23%) in ωB97M(2) and 0.35 (15%) in CCSD(T). So ωB97M-V missed our pass mark (0.5 eV and 15%). On the 26 reactions by which the slabs' methods were checked, the mean absolute error was 0.72 eV (21% of the mean size) in ωB97M-V, 0.85 (25%) in ωB97M(2) and 0.32 (9.4%) in CCSD(T). On the 3 that burn ligands, the mean absolute error was 1.68 eV (2.7% of the mean size) in ωB97M-V, 1.68 (2.7%) in ωB97M(2) and 0.32 (2.1%) in CCSD(T) (on the 1 that gave a value). No scored case had Rh or Ir.", "enthalpy_at_25_°C_eV": {"CCSD(T)": 2.73, "ωB97M-V": 2.24, "ωB97M(2)": 3.42}}}, "doses": [{"dose": "W(CO)6", "sum": "W(CO)6(g) → W(CO)2* + 4 CO(g)", "steps": [{"step": "W(CO)6(g) → W(CO)6*", "rev-vdW-DF2": [-0.75, 0.0, 3.6, 3.6, 3.6], "r²SCAN+rVV10": [-0.94, 0.0, 3.6, 3.6, 3.6], "optB88-vdW": [-0.85, 0.0, 3.6, 3.6, 3.6], "RPBE": [0.83, 0.83, -11.0, -9.3, -8.1]}, {"step": "W(CO)6* → W(CO)5* + CO*", "rev-vdW-DF2": [-0.4, 0.28, 8.9, 9.4, 9.8], "r²SCAN+rVV10": [-0.49, 0.18, 10.0, 10.3, 10.5], "optB88-vdW": [0.37, 8.0, 8.6, 9.1], "RPBE": [-0.07, 0.5, 6.6, 7.5, 8.2], "bonds_at_the_saddle": "W–C 2.74 Å", "log10_prefactor": 11.9}, {"step": "W(CO)5* → W(CO)4* + CO*", "rev-vdW-DF2": [-0.48, 6.4, 7.7, 8.6], "r²SCAN+rVV10": [-0.35, 0.78, 5.0, 6.5, 7.5], "optB88-vdW": [-0.27, 0.68, 6.1, 7.4, 8.3], "RPBE": [-0.35, 0.35, 9.6, 10.3, 10.8], "bonds_at_the_saddle": "W–C 2.99 Å", "log10_prefactor": 13.4}, {"step": "W(CO)4* → W(CO)3* + CO*", "note": "Its lowest proposed path had no saddle. Any further barrier is the height of a pose on that path over the lowest one.", "rev-vdW-DF2": [-0.21, 10.1, 10.6, 11.1], "r²SCAN+rVV10": [-0.13, 10.0, 10.6, 11.0], "optB88-vdW": [-0.24, 0.24, 10.5, 11.0, 11.4], "RPBE": [-0.45, 0.05, 12.5, 12.7, 12.8], "log10_prefactor": 13.2}, {"step": "W(CO)3* → W(CO)2* + CO*", "rev-vdW-DF2": [0.47, 0.75, 4.9, 6.2, 7.2], "r²SCAN+rVV10": [0.54, 0.83, 4.1, 5.6, 6.6], "optB88-vdW": [0.45, 0.78, 4.5, 5.9, 6.9], "RPBE": [0.47, 0.87, 3.6, 5.2, 6.3], "bonds_at_the_saddle": "W–C 2.30 Å", "log10_prefactor": 12.8}, {"step": "CO* → CO(g)", "times": "4", "rev-vdW-DF2": [0.85, 0.85, 7.6, 9.1, 10.0], "r²SCAN+rVV10": [0.83, 0.83, 7.9, 9.3, 10.2], "optB88-vdW": [0.82, 0.82, 7.9, 9.3, 10.2], "RPBE": [0.4, 0.4, 12.5, 13.1, 13.1], "log10_prefactor": 16.5}]}, {"dose": "SiCl4", "sum": "W(CO)2* → W(s) + 2 CO(g)", "steps": [{"step": "W(CO)2* → W(CO)* + CO*", "rev-vdW-DF2": [1.36, 1.37, -2.3, 0.2, 2.0], "r²SCAN+rVV10": [1.5, 1.5, -3.2, -0.5, 1.4], "optB88-vdW": [1.35, 1.39, -2.5, 0.0, 1.8], "RPBE": [1.43, 1.55, -4.2, -1.4, 0.6], "bonds_at_the_saddle": "W–C 2.56 Å", "log10_prefactor": 12.2}, {"step": "W(CO)* → W* + CO*", "rev-vdW-DF2": [1.33, 1.33, -1.6, 1.0, 2.6], "r²SCAN+rVV10": [1.52, 1.52, -3.6, -0.7, 1.3], "optB88-vdW": [1.31, 1.31, -1.4, 1.0, 2.7], "RPBE": [1.48, 1.48, -3.7, -1.0, 0.9], "bonds_at_the_saddle": "W–C 2.76 Å", "log10_prefactor": 12.6}, {"step": "CO* → CO(g)", "times": "2", "values": "as above"}, {"step": "W* → W(s)", "reaction_energy_eV": {"rev-vdW-DF2": -1.45, "r²SCAN+rVV10": -1.53, "optB88-vdW": -1.44, "RPBE": -1.31}}]}]}, "competing_reactions": {"fastest_steps_of_each_reactant_and_ligand": {"W(CO)6*": [{"step": "W(CO)6* → W(CO)6(g)", "rev-vdW-DF2": [0.75, 0.75, 10.9, 12.2, 13.0], "r²SCAN+rVV10": [0.94, 0.94, 8.9, 10.5, 11.6], "optB88-vdW": [0.85, 0.85, 9.8, 11.3, 12.3], "RPBE": [-0.83, 0.0, 13.0, 13.1, 13.1], "log10_prefactor": 18.7}, {"step": "W(CO)6* → W(CO)5* + CO*", "values": "as above"}], "SiCl4*": [{"step": "SiCl4* → SiCl4(g)", "rev-vdW-DF2": [0.41, 0.41, 11.9, 12.5, 12.9], "r²SCAN+rVV10": [0.43, 0.43, 11.8, 12.4, 12.7], "optB88-vdW": [0.52, 0.52, 10.8, 11.6, 12.1], "RPBE": [-0.23, 0.0, 13.0, 13.1, 13.1], "log10_prefactor": 16.1}, {"step": "SiCl4* → SiCl3* + Cl*", "rev-vdW-DF2": [-1.52, 0.43, 7.7, 8.5, 9.1], "r²SCAN+rVV10": [-1.64, 0.55, 6.5, 7.5, 8.2], "optB88-vdW": [-1.52, 0.43, 7.7, 8.5, 9.1], "RPBE": [-1.43, 0.76, 4.2, 5.6, 6.6], "bonds_at_the_saddle": "Cl–Si 2.20 Å", "log10_prefactor": 12.3}], "H2*": [{"step": "H2* → H2(g)", "rev-vdW-DF2": [0.06, 0.06, 11.3, 11.2, 11.2], "r²SCAN+rVV10": [0.06, 0.06, 11.4, 11.3, 11.2], "optB88-vdW": [0.08, 0.08, 11.1, 11.1, 11.1], "RPBE": [-0.02, 0.0, 12.2, 12.0, 11.8], "log10_prefactor": 11.8}, {"step": "H2* → 2 H*", "rev-vdW-DF2": [-1.08, 3.4, 4.4, 5.1], "r²SCAN+rVV10": [-1.31, 0.6, 3.8, 4.8, 5.4], "optB88-vdW": [-1.08, 0.72, 2.7, 3.8, 4.6], "RPBE": [-1.06, 0.73, 2.5, 3.7, 4.5], "bonds_at_the_saddle": "H–H 0.95 Å", "log10_prefactor": 10.1}], "CO*": [{"step": "CO* → CO(g)", "values": "as above"}, {"step": "CO* → C* + O*", "rev-vdW-DF2": [-0.71, 0.88, 3.2, 4.7, 5.8], "r²SCAN+rVV10": [-0.95, 0.74, 4.6, 5.9, 6.8], "optB88-vdW": [-0.78, 0.86, 3.4, 4.9, 5.9], "RPBE": [-0.42, 1.13, 0.5, 2.5, 3.9], "bonds_at_the_saddle": "C–O 1.80 Å", "log10_prefactor": 12.4}]}, "the_precursor_alone": {"about": "One dose and purge of the precursor on the clean face at 400 °C, in rev-vdW-DF2's simulation.", "gases_given_off_less_taken_up_per_nm2": {"CO(g)": 170, "W(CO)6(g)": -28}, "left_on_each_nm2": {}, "one_of_its_routes": "W(CO)6(g) → W(s) + 6 CO(g)", "steps": [{"step": "W(CO)6(g) → W(CO)6*", "values": "as above"}, {"step": "W(CO)6* → W(CO)5* + CO*", "values": "as above"}, {"step": "W(CO)5* → W(CO)4* + CO*", "values": "as above"}, {"step": "W(CO)4* → W(CO)3* + CO*", "values": "as above"}, {"step": "W(CO)3* → W(CO)2* + CO*", "values": "as above"}, {"step": "W(CO)2* → W(CO)* + CO*", "values": "as above"}, {"step": "W(CO)* → W* + CO*", "values": "as above"}, {"step": "CO* → CO(g)", "times": "6", "values": "as above"}, {"step": "W* → W(s)", "values": "as above"}]}, "by_thermodynamics": {"about": "Each reactant's most favourable overall reaction by itself or with the film, whatever its rate, among the calculated solids and this network's gases, by rev-vdW-DF2's free energy at 300 °C.", "W(CO)6": {"reaction": "8/3 WSi2(s) + W(CO)6(g) → 3 SiO2(s) + 7/3 SiC(s) + 11/3 WC(s)", "electronic energy, and free energy at 200, 300 and 400 °C with each gas at 1 bar, in eV": {"rev-vdW-DF2": [-17.52, -15.44, -15.01, -14.57], "r²SCAN+rVV10": [-19.29, -17.21, -16.78, -16.34], "optB88-vdW": [-18.5, -16.43, -16.0, -15.56], "RPBE": [-12.77, -10.7, -10.27, -9.83]}, "agreement": "The functionals agree on the sign at 300 °C, where they differ by up to 6.51 eV, or 45% of its mean size."}, "SiCl4": "none", "H2": "none"}, "decomposition_in_the_gas": {"method": "Single points in Gaussian bases in our DFT code, on PBE0-D3(BJ) structures, for the single steps that a search with the learned potential OrbMol-v2 found likeliest. Saddles have transition-state theory's rates, and bonds that break without one a ceiling, from rejoining at every collision. The rates are for 10 Pa of the vapour in 100 Pa of N2, and are forward ones alone, so less is lost where the products rejoin. Surfaces, chains and routes of several steps aren't counted, and can be far faster. Against 5 measured rates of silanes' and aluminium alkyls' eliminations at high pressure, the rates were off by a mean factor of 18.1 in ωB97M-V, 19.8 in PBE0-D3(BJ) and 86.0 in r²SCAN-D4. As free-energy barriers, in ωB97M-V, 8 differences between them of over 0.2 eV (0.68 on average) were 29% off, and 100% had the right sign. So ωB97M-V missed our pass mark (tenfold, with differences under 50% off and 85% right in sign). No transition metal's rate was checked, nor the slowing at low pressure. These rates aren't in the simulation.", "W(CO)6": {"no_result": "It isn't given here."}, "SiCl4": {"fastest_at_400_°C": "SiCl4 → SiCl3 + Cl", "log10 of a ceiling on the calculated channels' forward rate per second at 200, 300 and 400 °C": {"ωB97M-V": [-33.7, -25.2, -19.3], "PBE0-D3(BJ)": [-31.8, -23.6, -18.0], "r²SCAN-D4": [-31.6, -23.5, -17.9], "ωB97M(2)": [-33.3, -24.9, -19.1], "CCSD(T)": [-32.7, -24.4, -18.6]}}, "H2": {"fastest_at_400_°C": "H2 → 2 H", "log10 of a ceiling on the calculated channels' forward rate per second at 200, 300 and 400 °C": {"ωB97M-V": [-39.8, -31.6, -25.8], "PBE0-D3(BJ)": [-38.0, -30.1, -24.5], "r²SCAN-D4": [-39.4, -31.3, -25.6], "ωB97M(2)": [-39.8, -31.6, -25.8], "CCSD(T)": [-40.2, -31.9, -26.1]}}}}, "simulated_growth": {"about": "Simulated every 25 °C. Growth is the metal's atoms a nm² in the last cycle, and counts from 0.15. It's unlimited, as in chemical vapour deposition, if it's over 30 or if a dose of the precursor by itself still deposits over a quarter as much after 200 to 1,900 s of it, on the shared steps, which lack any traps or routes that this cycle's add. That deposit may then still be changing, by tenfold or more. What one reactant deposits otherwise is named at about that share, and etching is a net loss of the metal. Such rates assume an endless supply of gas. Self-limited growth needn't be saturated, since the cycle may clear the residues that stop a reactant by itself. A window is where growth is self-limited, the metal's share of the deposit is within 9 at.% of the film's, the precursor doesn't go on depositing with its residues, and no foreign solid is named. One is named only if it's favoured at the end of every dose (in unlimited growth, of the precursor's), among the elements and the incomplete set of compounds, nearly all binary, that were calculated. The face also has to hold over one atom a nm² of each of its foreign elements, even if only in whole ligands, so a solid may be favoured within a window too. Of several, the one that gains most for each of its atoms is named, though another may be more stable. All four functionals put every checked deposition from a halide, a carbonyl or RuO4 too far uphill, by about half of its enthalpy's mean size, so a lack of growth, or etching, may be false even where they agree.", "doubt": "Any metal from the precursor by itself grows at this compound face's rates, though it would soon cover the face, so such growth may be false. The precursor's carbon has no sink in the model's main runs, so any that stays shuts the face, and limits the growth by assumption. A lack of deposition by the precursor alone, or a window's upper end, is therefore no sign that it's stable. In the other limit, if its carbon can also become graphite with no barrier, which may be too easy, the precursor alone first goes on depositing at 250 °C in rev-vdW-DF2. Only bare C atoms and chains become graphite, so any other fragments can jam the face, and delay that by over 100 K.", "rev-vdW-DF2": {"outcomes": {"50 to 100 °C": "no growth of WSi2, with solid C favoured", "125 to 175 °C": "no growth of WSi2, with solid SiC favoured", "200 °C": "no growth of WSi2, with solid WC favoured", "225 to 250 °C": "self-limited growth, off the film's composition, with solid WC favoured", "275 to 350 °C": "unlimited growth, off the film's composition, with solid WC favoured", "375 °C": "unlimited growth, off the film's composition, with solid WC favoured; the precursor by itself deposits more if its residues can form WC", "400 to 650 °C": "unlimited growth, off the film's composition"}, "°C": [100, 150, 200, 250, 300, 350, 400], "W in a cycle": [0, 0, 0.021, 0.97, 3.3, 7.6, 16], "Si in a cycle": [0, 0, 0, 0, 0, 0.025, 0.13], "W from the precursor alone, with no sink for its carbon": [0, 0, 0, 0.18, 2.6, 7.4, 15], "W from the precursor alone, if its residues can form solids, and its carbon graphite, with no barrier": [0, 0, 0, 0.18, 2.6, 7.8, 11], "still_changing_in_the_last_cycle": "375 to 450 °C", "C left in broken ligands by its first dose": [0, 0, 0, 0, 0, 0, 0.0083], "at_200_°C_where_the_cycles_give_no_growth": {"left_on_each_nm2": {"Cl*": 4.8, "W(CO)2*": 3.8, "H*": 2.5}, "most_limiting_step": "W(CO)* → W* + CO*, in the dose and purge of H2. Its barrier on the bare face is 1.33 eV. Made ten times faster both ways, it raises the growth a few cycles later from 0.021 to 0.068, the most of 5 tried that pile up no residue. Over the last 20 of 200 more cycles the mean growth is 0.068 with that haste, and 0.021 without. It makes a bare adatom, which real growth may not need."}}, "r²SCAN+rVV10": {"outcomes": {"50 to 175 °C": "no growth of WSi2, with solid C favoured", "200 °C": "no growth of WSi2, with solid SiC favoured", "225 to 250 °C": "no growth of WSi2, with solid WC favoured", "275 to 300 °C": "self-limited growth, off the film's composition, with solid WC favoured", "325 to 375 °C": "unlimited growth, off the film's composition, with solid C favoured", "400 °C": "unlimited growth, off the film's composition, with solid C favoured; the precursor by itself deposits more if its residues can form WC", "425 to 475 °C": "unlimited growth, off the film's composition, with solid C favoured", "500 to 575 °C": "unlimited growth, off the film's composition, with solid SiO2 favoured", "600 to 650 °C": "unlimited growth, off the film's composition"}, "°C": [100, 150, 200, 250, 300, 350, 400], "W in a cycle": [0, 0, 0, 0.064, 1.9, 4.5, 13], "Si in a cycle": [0, 0, 0, 0, 0, 0, 0.018], "W from the precursor alone, with no sink for its carbon": [0, 0, 0, 0.0098, 0.39, 4.3, 11], "the same if its residues can form solids": [0, 0, 0, 0.0098, 0.39, 4.5, 16], "W from the precursor alone, if its residues can form solids, and its carbon graphite, with no barrier": [0, 0, 0, 0.0098, 0.39, 4.5, 16], "still_changing_in_the_last_cycle": "400 to 425, 475 and 550 °C", "C left in broken ligands by its first dose": [0, 0, 0, 0, 0, 0, 0.011], "at_250_°C_where_the_cycles_give_no_growth": {"left_on_each_nm2": {"Cl*": 4.5, "W(CO)2*": 3.7, "H*": 2.5}, "most_limiting_step": "W(CO)* → W* + CO*, in the dose and purge of H2. Its barrier on the bare face is 1.52 eV. Made ten times faster both ways, it raises the growth a few cycles later from 0.064 to 0.22, the most of 7 tried that pile up no residue. Over the last 20 of 200 more cycles the mean growth is 0.22 with that haste, and 0.064 without. It makes a bare adatom, which real growth may not need."}}, "optB88-vdW": {"outcomes": {"50 to 125 °C": "no growth of WSi2, with solid C favoured", "150 to 175 °C": "no growth of WSi2, with solid SiC favoured", "200 °C": "no growth of WSi2, with solid WC favoured", "225 to 250 °C": "self-limited growth, off the film's composition, with solid WC favoured", "275 to 350 °C": "unlimited growth, off the film's composition, with solid WC favoured", "375 °C": "unlimited growth, off the film's composition, with solid WC favoured; the precursor by itself deposits more if its residues can form WC", "400 °C": "unlimited growth, off the film's composition; the precursor by itself deposits more if its residues can form WC", "425 to 650 °C": "unlimited growth, off the film's composition"}, "°C": [100, 150, 200, 250, 300, 350, 400], "W in a cycle": [0, 0, 0.034, 1.4, 3.6, 9.4, 17], "Si in a cycle": [0, 0, 0, 0, 0, 0.0094, 0.025], "W from the precursor alone, with no sink for its carbon": [0, 0, 0, 0.26, 3.2, 9.2, 7.7], "the same if its residues can form solids": [0, 0, 0, 0.26, 3.2, 9.7, 12], "W from the precursor alone, if its residues can form solids, and its carbon graphite, with no barrier": [0, 0, 0, 0.26, 3.2, 9.7, 12], "still_changing_in_the_last_cycle": "375 to 475 °C", "C left in broken ligands by its first dose": [0, 0, 0, 0, 0, 0, 0.008], "at_200_°C_where_the_cycles_give_no_growth": {"left_on_each_nm2": {"Cl*": 4.9, "W(CO)2*": 3.8, "H*": 2.5}, "most_limiting_step": "W(CO)* → W* + CO*, in the dose and purge of H2. Its barrier on the bare face is 1.31 eV. Made ten times faster both ways, it raises the growth a few cycles later from 0.034 to 0.1, the most of 7 tried that pile up no residue. Over the last 20 of 200 more cycles the mean growth is 0.1 with that haste, and 0.034 without. It makes a bare adatom, which real growth may not need."}}, "RPBE": {"outcomes": {"50 to 650 °C": "no growth of WSi2"}, "°C": [100, 150, 200, 250, 300, 350, 400], "W in a cycle": [0, 0, 0, 0, 0, 0, 0], "Si in a cycle": [0, 0, 0, 0, 0, 0, 0], "W from the precursor alone, with no sink for its carbon": [0, 0, 0, 0, 0, 0, 0], "W from the precursor alone, if its residues can form solids, and its carbon graphite, with no barrier": [0, 0, 0, 0, 0, 0, 0], "C left in broken ligands by its first dose": [0, 0, 0, 0, 0, 0, 0], "at_400_°C_where_the_cycles_give_no_growth": {"left_on_each_nm2": {"H*": 0.42}, "most_limiting_step": "None was confirmed. Making Cl* + H* → HCl* ten times faster both ways raises the growth a few cycles later from -3.5e-08 to 4.7e-07, the most of 9 tried that pile up no residue, but that gain fades. Over the last 20 of 200 more cycles the mean growth is 1.7e-09 with that haste, and 5.7e-09 without. No other step was followed so long."}}, "rev-vdW-DF2, if every adsorbate crowds every other": {"50 to 150 °C": "no growth of WSi2, with solid C favoured", "175 to 200 °C": "no growth of WSi2, with solid WC favoured", "225 to 350 °C": "no growth of WSi2", "375 °C": "no growth of WSi2; the precursor by itself deposits more if its residues can form WC", "400 to 475 °C": "no growth of WSi2", "500 to 650 °C": "unlimited growth, off the film's composition"}, "rev-vdW-DF2, if a metal atom can join or leave the film with one halogen, as at a kink": {"50 to 100 °C": "no growth of WSi2, with solid C favoured", "125 to 175 °C": "no growth of WSi2, with solid SiC favoured", "200 °C": "no growth of WSi2, with solid WC favoured", "225 to 250 °C": "self-limited growth, off the film's composition, with solid WC favoured", "275 to 350 °C": "unlimited growth, off the film's composition, with solid WC favoured", "375 °C": "unlimited growth, off the film's composition, with solid WC favoured; the precursor by itself deposits more if its residues can form WC", "400 to 650 °C": "unlimited growth, off the film's composition"}}, "one_simulated_cycle": {"about": "Cycle 100 of rev-vdW-DF2's simulation at 250 °C, on each nm². Only the largest amounts are given.", "doses": [{"dose": "W(CO)6", "gases_given_off_less_taken_up": {"CO(g)": 4.2, "W(CO)6(g)": -0.97, "H2(g)": 0.028}, "left_after_its_purge": {"Cl*": 4.8, "W(CO)2*": 3.6, "H*": 2.4}, "change_in_solids": {"W(s)": 0.15}}, {"dose": "SiCl4", "gases_given_off_less_taken_up": {"CO(g)": 0.86, "H2(g)": 0.049}, "left_after_its_purge": {"Cl*": 4.8, "W(CO)2*": 3.1, "H*": 2.3}, "change_in_solids": {"W(s)": 0.43}}, {"dose": "H2", "gases_given_off_less_taken_up": {"CO(g)": 0.78, "H2(g)": -0.077}, "left_after_its_purge": {"Cl*": 4.8, "W(CO)2*": 2.8, "H*": 2.4}, "change_in_solids": {"W(s)": 0.39}}]}, "simulated_window_up_to_400_°C": {"rev-vdW-DF2": "none", "r²SCAN+rVV10": "none", "optB88-vdW": "none", "RPBE": "none", "agreement": "No functional has one.", "rev-vdW-DF2, if every adsorbate crowds every other": "none", "rev-vdW-DF2, if a metal atom can join or leave the film with one halogen, as at a kink": "none", "self-limited growth, without the window's other conditions": {"rev-vdW-DF2": "225 to 250 °C", "r²SCAN+rVV10": "275 to 300 °C", "optB88-vdW": "225 to 250 °C", "RPBE": "none"}}}